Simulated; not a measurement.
{"formula": "Na3Y3HfS8", "space_group": "R-3m", "property": "spin–orbit splittings at the band edges", "method": {"name": "r²SCAN with spin–orbit coupling", "program": "dft", "known_error": "In our tests on 11 semiconductors with no atom heavier than tellurium, r²SCAN's split-off energies were typically 5% under the measured ones (in Carrier and Wei, arXiv:cond-mat/0403409), while its gaps are usually too narrow, and its spin splittings have had only one test against measurement (Sakano et al., arXiv:1205.3005)."}, "notes": ["The bands, and so the gap, were made self-consistent with spin–orbit coupling, with no atom moved.", "The crystal has an inversion, which with time reversal keeps every level twofold, so no band's spins are split.", "The remaining notes are on the crystal's structure and ground state.", "The gap in r²SCAN is typically 20 to 30% too narrow, by our tests."], "caution": "Some of these results are doubtful; see the notes after them.", "structure": {"cell": {"a": 7.833, "c": 19.996}, "sites": [["Na", "9d", 0.5, 0, 0.5], ["Y", "9e", 0.5, 0, 0], ["Hf", "3a", 0, 0, 0], ["S", "6c", 0, 0, 0.2572], ["S", "18h", 0.157, 0.843, 0.0725]], "relaxed_in": "r²SCAN", "starting_structure": "a calculated one from the Alexandria database"}, "values": {"r²SCAN_gap_without_the_coupling_eV": 2.35, "r²SCAN_gap_with_the_coupling_eV": 2.3, "valence_top_at": "Γ", "conduction_bottom_at": "Γ", "valence_split_off_energy_eV": 0.13, "valence_spin_splitting_meV": 0, "valence_spin_splitting_coefficient_α_eV_Å": 0, "conduction_spin_splitting_meV": 0, "conduction_spin_splitting_coefficient_α_eV_Å": 0}, "ground_state": {"method": "r²SCAN", "program": "dft", "energy_above_hull_meV_per_atom": 0, "magnetic_order": "none"}, "notes_on_the_results": {"notes": ["Without the coupling, the valence edge at Γ has three levels within 167 meV. With it, the second pair of levels there lies 68 meV lower than the first, and the third 233 meV lower. That fits one threefold level which the crystal field has split, with a split-off energy of 125 meV, though the levels' orbitals weren't examined.", "Without the coupling, the conduction edge at Γ has three levels within 212 meV. With it, the second pair of levels there lies 205 meV higher than the first, and the third 239 meV higher. The closest fit to one threefold level has a split-off energy of 58 meV. That doesn't count as a value, since unrelated levels can fit an energy so far under their spread by chance."]}, "run_times": {"this_property": ["r²SCAN+SOC single point with band energies (15 atoms, 3×3×3 k-mesh, with a search for the band edges over many further k-points): 11 s on 16 vCPUs (AMD EPYC)."]}}